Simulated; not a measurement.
{"formula": "Ag2MgTiSe4", "space_group": "I-4", "property": "band gap", "method": {"name": "HSE06, without phonons or spin–orbit coupling, but for the values that name the coupling", "program": "dft", "known_error": "In our tests on nine compounds of Cu with an early transition metal, HSE06 was usually too wide, by 0.3 eV on average, and in two such oxides of Ag it was within 0.25."}, "notes": ["HSE06's band edges were sought on its k-mesh, at points where the ground state's bands lie at or near their edges, and where its own levels pointed to a narrower gap. So a place that symmetry doesn't fix is usually taken from those bands, and is only rough.", "Coordinates of k are in the reciprocal axes of the conventional cell."], "values": {"band_gap_eV": 2.03, "gap_type": "indirect", "valence_top_at": "near k = (0.47, 0.03, 0)", "conduction_bottom_at": "zone-boundary point k = (0, 0, 1)", "least_direct_gap_eV": 2.4, "least_direct_gap_at": "near k = (0.57, 0, 0)", "band_gap_with_spin_orbit_eV": 2.01}, "structure": {"cell": {"a": 5.984, "c": 11.459}, "sites": [["Ag", "2a", 0, 0, 0], ["Ag", "2c", 0, 0.5, 0.25], ["Mg", "2b", 0, 0, 0.5], ["Ti", "2d", 0, 0.5, 0.75], ["Se", "8g", 0.2267, 0.2622, 0.6303]], "relaxed_in": "r²SCAN+rVV10", "starting_structure": "a calculated one from the Alexandria database"}, "ground_state": {"method": "r²SCAN+rVV10", "program": "dft", "energy_above_hull_meV_per_atom": 90, "band_gap_eV": 1.34, "magnetic_order": "none"}, "notes_on_the_results": {"notes": ["The gap with spin–orbit coupling is HSE06's, less the 0.02 eV that the coupling takes from the gap in r²SCAN on this structure."]}, "run_times": {"this_property": ["HSE06 single point with band energies (8 atoms, 75 k-points, bands at 7 k-points): 29 s on 16 vCPUs (AMD EPYC).", "r²SCAN single point, 2 runs (8 atoms): 6 s (4×4×4 k-mesh) and 16 s (200 k-points) on 4 vCPUs (AMD EPYC).", "r²SCAN single point with band energies, 3 runs (8 atoms, 4×4×4 k-mesh): from 8 s (bands at 42 k-points) to 14 s (bands at 30 k-points) on 4 vCPUs (AMD EPYC), summing to 34 s.", "r²SCAN+SOC single point with band energies (8 atoms, 4×4×4 k-mesh, with a search for the band edges over many further k-points): 22 s on 16 vCPUs (AMD EPYC).", "Together these used 17 vCPU-minutes.", "Of these, the runs added for a study of the band edges with spin–orbit coupling (methods run: r²SCAN, r²SCAN+SOC) used 9.6 vCPU-minutes.", "A calculation may also rest on runs that weren't added for it."]}}